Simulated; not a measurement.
{"formula": "BaLa2Cu6", "space_group": "P6/mmm", "property": "optical response and colour of a metal", "method": {"name": "r²SCAN", "program": "dft", "known_error": "In our tests on 21 metals, its reflectance near 633 nm missed the measured one by 4 percentage points in the median, but by 19 to 28 in copper, TiN and AuAl₂, and in an earlier test by 38 in VN."}, "notes": ["The spectrum is that of independent particles, without local fields or spin–orbit coupling. The free electrons' damping isn't calculated, but taken as 0.1 eV. The transitions between bands are smeared by 0.1 eV, and their lifetimes, which would smooth peaks and dips, are left out.", "A reflectance is a flat surface's at normal incidence, and the colour is that of its mirror reflection in daylight. They and ε are means over polarisations. The film is free-standing and has that mean ε, and the sunlight is AM1.5G. The sphere is far smaller than the wavelength, and a value for a range is a mean over photon energy. The dip is the lowest clear local minimum from 390 to 750 nm, and its place is only rough.", "r²SCAN puts the filled d bands of Cu too high, so any transitions from them begin too low, in a true metal by some tenths of an eV. r²SCAN misplaces the f levels of La, so the transitions from or to them are unreliable.", "The lowest plasmon is taken as the first energy at which ε₁ rises through zero with an ε₂ under 2, or under 5 if that zero is sharp. The strongest peak of energy loss can lie far higher. Over 8 eV ε₁ often grazes zero, so the plasmon can be many eV wide, and another zero could have counted. Its energy hasn't been tested against measurement."], "values": {"unscreened_plasma_energy_of_free_electrons_eV": 4.57, "least_unscreened_plasma_energy_over_polarisations_eV": 3.63, "polarisation_of_plasmon_and_onset": "across c", "lowest_plasmon_eV": 10.81, "interband_onset_eV": null, "reflectance_percent": {"450 nm": 49, "550 nm": 45, "633 nm": 64, "650 nm": 66}, "permittivity_at_633_nm": {"ε1": -8.5, "ε2": 9.1}, "dip_in_reflectance": {"wavelength_nm": 530, "reflectance_percent": 44}, "interband_ε2": {"0.5 eV": 55, "0.75 eV": 39, "1 eV": 37, "1.25 eV": 33, "1.5 eV": 19, "2 eV": 8.3, "3 eV": 9.0, "5 eV": 4.4}, "plasmonic_quality_−ε1/ε2_at_633_nm": 0.94, "colour_CIELAB": {"L*": 76, "a*": 12, "b*": 2, "C*": 12}, "sunlight_absorbed_by_an_opaque_piece_percent": 36, "daylight_through_a_10_nm_film_percent": 43, "width_of_hyperbolic_range_eV": 0.0, "absorption_of_a_small_sphere_in_water_um2_per_um3": {"400 to 700 nm": 25, "700 to 1350 nm": 4.9}, "mean_interband_ε2_from_800_to_2500_nm": 35}, "structure": {"cell": {"a": 7.505, "c": 4.012}, "sites": [["Ba", "1a", 0, 0, 0], ["La", "2c", "1/3", "2/3", 0], ["Cu", "6k", 0.339, 0, 0.5]], "relaxed_in": "r²SCAN", "starting_structure": "a guess, made by putting other elements into a known structure and scaling its cell"}, "ground_state": {"method": "r²SCAN", "program": "dft", "energy_above_hull_meV_per_atom": 54, "magnetic_order": "none"}, "notes_on_the_results": {"notes": ["The free electrons' plasma energy is 4.57 eV (5.0 across c and 3.6 along c). The plasmon is given for light polarised across c, where the crystal conducts best. With the transitions between bands, the lowest plasmon lies at 10.81 eV, where that polarisation's ε₁ rises through zero and ε₂, with the free electrons' part, is 0.92.", "Up to 8 eV, the mean ε₂ of the transitions between bands has a local peak of 11 at 2.5 eV. For light polarised across c, the ε₂ of the transitions between bands is already over 1 at 0.3 eV, the lowest energy that is looked at, so no onset is given. A clear window, in which it stays under 1 just above the plasmon, is looked for only where the plasmon lies under 5 eV.", "At 633 nm, by axis, ε is −10 + 9.9i across c and −4.7 + 7.4i along c. Depending on the polarisation, it reflects 69% across c and 55% along c, a contrast of 14 points.", "Between 0.5 and 5 eV, a small sphere of it in water absorbs with its most prominent peak at 2.18 eV, where its cross-section for each volume is 28 μm² per μm³ and ε is −0.39 + 6.7i for the polarisation that absorbs most. By 5 eV that cross-section has risen further, to 104. The sphere's plasmon needs ε₁ near −3.5 and a small ε₂.", "From 2.21 eV to 3.66 eV, ε₁ is negative for one polarisation and positive for another, and that is the widest of several such stretches. But to count as hyperbolic it has to be larger in size than ε₂ in both, and no such range is 0.05 eV wide. Within that stretch it comes nearest at 2.88 eV, where ε is −4.1 + 8.3i across c and 2.7 + 9.5i along c."]}, "run_times": {"this_property": ["r²SCAN single point with independent-particle optics (9 atoms, 396 k-points, 161 bands, k·p interpolation between the k-points): 1.8 min on 4 vCPUs (Intel Xeon)."]}}